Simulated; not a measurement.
{"what": "the F 1s, Al 2p and O 1s XPS lines at a defect", "defect": "a vacancy of O", "passivant": "2 F", "place": "5.1 Å into the amorphous Al₂O₃ from interface 1, amorphous InGaZnO₄ under amorphous Al₂O₃", "stack": "amorphous Al₂O₃ on amorphous InGaZnO₄", "series": ["XPS lines: the passivants of one O vacancy (at O79, a vacancy of O) in a stack of amorphous Al₂O₃ on amorphous InGaZnO₄, by the passivant", "XPS lines: 2 F at the O vacancy of amorphous Al₂O₃ in a stack of amorphous Al₂O₃ on amorphous InGaZnO₄, by its depth at interface 1, amorphous InGaZnO₄ under amorphous Al₂O₃"], "model": "The clean cell has 270 atoms and is 11.0 × 11.0 Å in the plane. It repeats 14 Å of amorphous InGaZnO₄ and 11 Å of amorphous Al₂O₃, with no vacuum. The periodic stack has 14 Å of amorphous InGaZnO₄ and 11 Å of amorphous Al₂O₃, with two abrupt interfaces and no hydrogen. Both glasses were melted and quenched together, with walls to keep their cations from mixing, on the learned potential NEP89, and then annealed on the learned potential PET-MAD, while a restraint kept the layers from polarising along the normal. This one was chosen from 8 that r²SCAN relaxed, by their energies, gaps, built-in fields and odd coordinations. r²SCAN aged it by keeping whichever of 630 local disturbances lowered it, and relaxed its atoms and its period at a fixed area. The disorder of so small a cell leaves a built-in field of about 0.4 V/nm in the amorphous InGaZnO₄, in r²SCAN. It is one model of many possible local structures.", "method": "XPS binding energies by ΔSCF in VASP 6.6.1, with plane waves to 420 eV and PAW potentials, in the screened hybrid HSE06, the meta-GGA r²SCAN and the GGA PBEsol, each self-consistent. A binding energy is the total energy with one core electron taken from one atom, less the ground state's, with the atoms held. The valence electrons relax about the hole. The hole is spherical and has no spin, and the other core electrons are frozen, so there are no multiplets, spin–orbit splittings, satellites or widths. The structures were relaxed beforehand in our DFT code's HSE06. The runs have the one k-point (¼, ¼, ¼). The electron leaves the cell, and the hole's periodic images are removed by this study's own solution of Komsa and Pasquarello's model, with the layers' calculated optical permittivities. That leaves a lone hole at its nearest interface, with the thick layer on each side going on for ever, and with any layer of under 8.5 Å between them as it is. No layer has free carriers. The defect has the lowest form that a search found near its site, from starts that were built by rule or proposed by learned potentials. It's named as it was built, and its bonds show what it became. Only a few of the added and near atoms have a hole. Most near ones were picked for a bond to an added atom or for the largest change of their potential in our DFT code, so they aren't typical. Each charge has the spin that a search for lower electronic states found in our DFT code, and keeps it with the hole. Of the charges that stayed at the defect, those given are up to three that HSE06 has lowest as the Fermi level crosses the upper half of the gap of amorphous InGaZnO₄, with the one at its top, and the neutral one of a bare O vacancy. None under −4 was tried, and those over +4 only for some impurities and added protons. The defect's own images are removed by that model too, with static permittivities, and its cell is lined up with the clean stack at the far atoms. The PAW files are Al_GW, F, Ga_d, In_d, O and Zn. VASP's warning from BRMIX comes once, as a charged cell's run starts from neutral atoms' densities, and is harmless there. Where mixing didn't settle, a run went on by direct minimisation, and any error from FEXCP is that first try's.", "known_errors": "Against measurements, this study's HSE06 values (r²SCAN's at metals) were off on average by 0.32 eV (28.4%) in 55 shifts of atoms at interfaces or defects (with the right sign in 50 of the 51 of 0.3 eV or more), 0.33 eV (12.1%) in 16 shifts between layers (with the right sign in 16 of the 16 of 0.3 eV or more) and 0.42 eV (42% of a typical shift of 1 eV) in 38 lines counted from another element's or from a metal's Fermi level. Our marks are 25% with nine right signs in ten for each of the first two groups, and 0.5 eV for the third. By those, the first misses. Without GeO₂'s values, whose miss led us to change Ge's PAW file, the first group was 0.29 eV (26.6%) off, and the first misses. 49 more measured values have no calculated one. A measured peak's assignment to a bonding is itself often inferred, and some were measured on another shell, as Ga's and Ge's 3d. Of the shifts in the first two groups, O's 12 were 0.50 eV (32.1%) off. As a test of the frozen core, HSE06's shifts between gas molecules were set against all-electron ΔSCF in PySCF: F 1s was, on average over 9 shifts, 0.05 eV (3%) off, mostly too large; Al 2p was, on average over 2 shifts, 0.15 eV (12%) off; O 1s was, on average over 15 shifts, 0.02 eV (1%) off. In r²SCAN, a cell of twice the area moved six shifts in three clean stacks by up to 0.04 eV (4% of a shift of 1 eV), and a 4 × 4 mesh of k-points by up to 0.01. A shift between two layers includes this model's interface dipole. Its error can only be judged from the band offsets, which have the functional's own error too. In our DFT code's HSE06 its barrier for holes from amorphous InGaZnO₄ into amorphous Al₂O₃, as a mean over its interfaces, is 1.21 eV (127%) under one laboratory's measurement, and has the opposite sign, so which side's band edge is the higher is probably wrong here. Over this study's defects the size checks average 0.02, 0.03 and 0.07 eV at charges 0, ±1 and ±2 (about 9, 3 and 6% of the initial-state changes), though far-reaching forms have none. At ±3 and ±4, where few have one, the correction for the defect's images averages 0.4 eV (25%). No higher charge has one, so those are the least sure. ", "conventions": "A shift is positive where the binding energy is higher, and counts from a layer's mean line in the clean stack: Al 2p and O 1s from that of the amorphous Al₂O₃ and O 1s from that of the amorphous InGaZnO₄. A mean line is that of the layer's regular inner atoms, with their mean initial state and the mean screening of up to three of them. A shift's initial-state part is that of the core's Kohn–Sham level in the ground state, and its final-state part is the rest, which comes from how the hole is screened. Where both layers have an element, each atom's shift counts from the layer in which it lies. No shift between the two layers is given, since this model's interface dipole is probably far from a real stack's. Each binding energy is calculated as a difference from the same line in a gas, and put on an absolute scale by the measured F 1s at 694.23 eV in HF (as given in Huang, J. Chem. Theory Comput., 20, 7990, 2024), Al 2p at 79.33 eV in Al(C₅H₇O₂)₃ (as given in Schaaf, Lawrence Berkeley Laboratory preprint LBL-4176, 1975, on an old scale that is probably about 0.2 eV low) and O 1s at 539.9 eV in H₂O (as given in Huang, J. Chem. Theory Comput., 20, 7990, 2024). A shift uses no measured value. The valence edge of amorphous InGaZnO₄ is its bulk's, at the layer's middle in the clean stack, in each functional's own bands, and a crystal's includes spin–orbit coupling. Its distance from this cell's last filled level is our DFT code's, with r²SCAN's for PBEsol. A measurement from the Fermi level is higher by that level's height over the edge. An IAO charge is an atom's charge in our DFT code's intrinsic atomic orbitals, in HSE06, without the hole. Atoms keep their numbers in the clean stack. A depth counts from the plane that divides two layers, which an interface's own atoms can lie on either side of. Interface 1 is amorphous InGaZnO₄ under amorphous Al₂O₃. Interface 2 is amorphous InGaZnO₄ over amorphous Al₂O₃. Added atoms follow the last. A change is an atom's binding energy with the defect, less its own in the clean stack. Places in Å count from the defect's centre, with z across the layers.", "mean_lines_of_the_clean_stack": [{"line": "O 1s", "layer": "amorphous InGaZnO₄", "inner_atoms": 45, "of_which_a_hole_counts_in_the_mean": 3, "shift_eV": "the zero", "O 1s binding energy from the valence edge of amorphous InGaZnO₄, eV": {"HSE06": 527.74, "r²SCAN": 528.57, "PBEsol": 528.93}, "standard_deviation_of_their_initial_state_shifts_in_PBEsol_eV": 0.34, "slope_of_the_layer's_initial_state_shifts_along_z_in_PBEsol_eV_per_nm": -0.08, "part of the line that is screening by the other layers, in the continuum model, eV": 0.02}, {"line": "Al 2p", "layer": "amorphous Al₂O₃", "inner_atoms": 25, "of_which_a_hole_counts_in_the_mean": 3, "shift_eV": "the zero", "Al 2p binding energy on a scale that puts the mean O 1s line of the amorphous Al₂O₃ at 531 eV, eV": {"HSE06": 74.56, "r²SCAN": 74.51, "PBEsol": 74.42}, "standard_deviation_of_their_initial_state_shifts_in_PBEsol_eV": 0.38, "slope_of_the_layer's_initial_state_shifts_along_z_in_PBEsol_eV_per_nm": 0.22, "part of the line that is screening by the other layers, in the continuum model, eV": -0.04}, {"line": "O 1s", "layer": "amorphous Al₂O₃", "inner_atoms": 40, "of_which_a_hole_counts_in_the_mean": 3, "shift_eV": "the zero", "standard_deviation_of_their_initial_state_shifts_in_PBEsol_eV": 0.42, "slope_of_the_layer's_initial_state_shifts_along_z_in_PBEsol_eV_per_nm": 0.22, "part of the line that is screening by the other layers, in the continuum model, eV": -0.05}], "the_same_atoms_in_the_clean_stack": [{"atom": "Al154", "place": "3.4 Å into the amorphous Al₂O₃ from interface 1", "bonds_angstrom": {"O205": 1.748, "O215": 1.765, "O79": 1.769, "O210": 1.885, "O98": 2.178}, "iao_charge": 1.32, "Al 2p shift, eV": {"HSE06": 0.14, "r²SCAN": 0.13, "PBEsol": 0.12}, "parts_of_PBEsol's_shift_eV": {"initial_state": 0.12, "final_state": 0.0}}, {"atom": "O217", "place": "5.3 Å into the amorphous Al₂O₃ from interface 2", "bonds_angstrom": {"Al174": 1.782, "Al151": 1.807, "Al161": 1.828}, "bond_angles_degrees": [107, 114, 139], "iao_charge": -0.89, "O 1s shift, eV": {"HSE06": 0.07, "r²SCAN": 0.06, "PBEsol": 0.06}, "parts_of_PBEsol's_shift_eV": {"initial_state": -0.02, "final_state": 0.08}}], "with_the_defect": [{"charge": "0", "net_spin_moment_mu_B": 0, "Fermi levels at which our DFT code's HSE06 has it lowest of the charges that stayed at the defect, in eV over the valence edge of amorphous InGaZnO₄ where that layer comes nearest, in a gap of 2.62 eV": [0.0, 2.62], "place": "5.6 Å into the amorphous Al₂O₃ from interface 2", "new_bonds_angstrom": {"Al154–F271": 1.78, "Al156–F271": 2.01, "Al158–F272": 1.98, "Al174–F272": 1.76}, "broken_bonds_angstrom": {"O98–Al174": 2.95}, "atoms_with_a_hole": [{"atom": "F272", "which": "added", "place": "4.2 Å into the amorphous Al₂O₃ from interface 2", "bonds_angstrom": {"Al174": 1.76, "Al158": 1.983}, "bond_angles_degrees": [113], "iao_charge": -0.49, "F 1s binding energy on a scale that puts the mean O 1s line of the amorphous Al₂O₃ at 531 eV, eV": {"HSE06": 685.89, "r²SCAN": 685.98, "PBEsol": 685.81}}, {"atom": "Al154", "which": "bonded to the added F", "place": "3.3 Å into the amorphous Al₂O₃ from interface 1", "bonds_angstrom": {"O215": 1.766, "F271": 1.78, "O205": 1.784, "O210": 1.875, "O98": 1.959}, "iao_charge": 1.35, "Al 2p shift, eV": {"HSE06": 0.64, "r²SCAN": 0.63, "PBEsol": 0.57}, "parts_of_PBEsol's_shift_eV": {"initial_state": 0.51, "final_state": 0.06}, "change_eV": {"HSE06": 0.5, "r²SCAN": 0.49, "PBEsol": 0.45}, "parts_of_PBEsol's_change_eV": {"initial_state": 0.39, "final_state": 0.06}}, {"atom": "O217", "which": "1.9 Å from the defect's centre", "place": "5.2 Å into the amorphous Al₂O₃ from interface 2", "bonds_angstrom": {"Al174": 1.798, "Al161": 1.811, "Al151": 1.911}, "bond_angles_degrees": [101, 127, 129], "iao_charge": -0.88, "O 1s shift, eV": {"HSE06": 0.65, "r²SCAN": 0.65, "PBEsol": 0.59}, "parts_of_PBEsol's_shift_eV": {"initial_state": 0.58, "final_state": 0.01}, "change_eV": {"HSE06": 0.59, "r²SCAN": 0.59, "PBEsol": 0.53}, "parts_of_PBEsol's_change_eV": {"initial_state": 0.6, "final_state": -0.07}}], "near_atoms_angstrom": {"F271": [-0.12, -1.13, -0.77], "Al174": [-0.26, 1.63, -0.12], "O196": [1.25, 1.12, -0.79], "O217": [-1.71, 0.7, 0.38], "Al156": [1.82, -0.61, -0.88], "Al161": [-1.77, -1.0, 1.01], "O212": [1.96, -0.9, 0.9], "F272": [0.41, 2.04, 1.46], "Al154": [-0.44, -1.21, -2.52], "O98": [-1.0, 0.65, -2.8], "O210": [1.27, -0.51, -2.83], "O71": [-1.78, -2.75, 0.47], "O222": [2.04, 0.29, 3.09], "O236": [-1.69, 3.24, 1.39], "O207": [3.34, 1.86, 1.0], "O205": [0.35, -2.78, -2.81], "Al158": [-0.12, 3.84, 2.09], "Al177": [1.54, 1.85, 3.72], "O194": [-0.14, 1.54, 4.22], "O234": [0.22, 4.54, 0.49], "O267": [1.33, 3.55, 3.14]}, "PBEsol's initial-state changes of the near atoms' lines, with no hole, eV": {"Al174 2p": 0.42, "O196 1s": 0.27, "O217 1s": 0.6, "Al156 2p": 0.22, "Al161 2p": 0.38, "O212 1s": 0.2, "Al154 2p": 0.39, "O98 1s": -0.42, "O210 1s": -0.02, "O71 1s": 0.3, "O222 1s": 0.04, "O236 1s": 0.1, "O207 1s": 0.11, "O205 1s": -0.03, "Al158 2p": 0.3, "Al177 2p": 0.11, "O194 1s": 0.02, "O234 1s": 0.06, "O267 1s": -0.32}}], "agreement_of_the_functionals_on_the_changes": {"margin": 0.1, "all methods": {"on_each_atom's_sign": {"agree": 2, "disagree": 0}, "on_each_pair's_order": {"agree": 0, "disagree": 0, "too_close_to_tell": 1}}, "r²SCAN against HSE06": {"on_each_atom's_sign": {"agree": 2, "disagree": 0}, "on_each_pair's_order": {"agree": 0, "disagree": 0, "too_close_to_tell": 1}, "mean_difference": -0.005, "mean_absolute_difference_as_percent_of_the_mean_size": 0.9, "mean_absolute_difference_in_changes_between_atoms_as_percent_of_their_mean_size": null}, "PBEsol against HSE06": {"on_each_atom's_sign": {"agree": 2, "disagree": 0}, "on_each_pair's_order": {"agree": 0, "disagree": 0, "too_close_to_tell": 1}, "mean_difference": -0.055, "mean_absolute_difference_as_percent_of_the_mean_size": 10.1, "mean_absolute_difference_in_changes_between_atoms_as_percent_of_their_mean_size": null}}, "median minutes for one hole on 32 CPUs, with each functional starting from the last one's orbitals": {"PBEsol": 7.3, "r²SCAN": 5.7, "HSE06": 58.4}, "run_times": ["single points of the ground state in VASP, in PBEsol, then r²SCAN, then HSE06, 2 runs (270 to 271 atoms): 5,581 to 6,063 s each on 32 vCPUs (AMD EPYC).", "single points with a core hole in VASP, in PBEsol, then r²SCAN, then HSE06, 13 runs (270 to 271 atoms): 3,153 to 8,145 s each on 32 vCPUs (AMD EPYC, Intel Xeon)."]}